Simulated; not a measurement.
{"formula": "SrP2O6", "space_group": "P2_1", "property": "band gap", "method": {"name": "HSE06, without phonons or spin–orbit coupling, but for the values that name the coupling", "program": "dft"}, "notes": ["Coordinates of k are in the reciprocal axes of the conventional cell.", "The remaining notes are on the crystal's structure and ground state.", "A real form can lie above another if it is made at high pressure or temperature. DFT can also misrank two forms, as r²SCAN puts rutile above anatase, and hcp Co above bcc."], "structure": {"cell": {"a": 7.392, "b": 18.676, "c": 7.394, "beta": 90.05}, "sites": [["Sr", "2a", 0.0071, 0, 0.0074], ["Sr", "2a", 0.0082, 0.374, 0.493], ["Sr", "2a", 0.494, 0.7487, 0.5083], ["Sr", "2a", 0.4945, 0.6237, 0.0084], ["P", "2a", 0.0093, 0.1721, 0.9459], ["P", "2a", 0.0093, 0.2028, 0.5472], ["P", "2a", 0.0551, 0.0477, 0.4891], ["P", "2a", 0.052, 0.3266, 0.0129], ["P", "2a", 0.4544, 0.0776, 0.4863], ["P", "2a", 0.4534, 0.2967, 0.0118], ["P", "2a", 0.4904, 0.422, 0.5482], ["P", "2a", 0.4877, 0.4519, 0.949], ["O", "2a", 0.032, 0.8726, 0.8451], ["O", "2a", 0.032, 0.5009, 0.6498], ["O", "2a", 0.0415, 0.7495, 0.9772], ["O", "2a", 0.041, 0.6243, 0.5216], ["O", "2a", 0.0503, 0.3565, 0.8265], ["O", "2a", 0.0597, 0.0192, 0.6767], ["O", "2a", 0.0808, 0.1893, 0.7476], ["O", "2a", 0.16, 0.7462, 0.4537], ["O", "2a", 0.1657, 0.139, 0.0418], ["O", "2a", 0.1596, 0.6284, 0.0572], ["O", "2a", 0.165, 0.2348, 0.4484], ["O", "2a", 0.2531, 0.0648, 0.4165], ["O", "2a", 0.2523, 0.3103, 0.08], ["O", "2a", 0.3214, 0.8941, 0.4523], ["O", "2a", 0.3283, 0.4828, 0.0437], ["O", "2a", 0.3454, 0.9967, 0.0486], ["O", "2a", 0.3513, 0.3757, 0.4603], ["O", "2a", 0.42, 0.4363, 0.7484], ["O", "2a", 0.4467, 0.6076, 0.6715], ["O", "2a", 0.4571, 0.1224, 0.6535], ["O", "2a", 0.4578, 0.8745, 0.9767], ["O", "2a", 0.46, 0.7508, 0.8475], ["O", "2a", 0.4569, 0.2678, 0.8244], ["O", "2a", 0.4778, 0.4996, 0.4579]], "relaxed_in": "r²SCAN", "starting_structure": "a calculated one from the Materials Project"}, "values": {"band_gap_eV": 7.67, "gap_type": "indirect", "valence_top_at": "zone-boundary point k = (0, 0, 0.5)", "conduction_bottom_at": "Γ", "least_direct_gap_eV": 7.7, "least_direct_gap_at": "Γ", "band_gap_with_spin_orbit_eV": 7.67}, "measured": ["Measured on Sr(PO3)2 (amorphous): optical gap 6.8 eV (metaphosphate glass, thin sample, edge at 180 nm, VUV transmission edge).", "Measured on Sr(PO3)2 (amorphous): optical gap 6.8 eV (VUV transmission edge)."], "ground_state": {"method": "r²SCAN", "program": "dft", "energy_above_hull_meV_per_atom": 13, "band_gap_eV": 6.52, "magnetic_order": "none"}, "notes_on_the_results": {"notes": ["Spin–orbit coupling doesn't change the gap in r²SCAN on this structure, and so is taken not to change HSE06's.", "The remaining notes are on the crystal's structure and ground state.", "The crystal lies 13 meV per atom above another structure of this formula, a measured one (COD 8104077) in space group P2_1/c."], "on_the_method": {"known_error": "In our tests on 19 crystals other than halides to which it gave over 6 eV, HSE06 missed the measured gap, mostly an edge of absorption, by 0.65 eV on average, and was usually too narrow."}}, "run_times": {"this_property": ["HSE06 single point with band energies (72 atoms, 6 k-points, bands at 7 k-points): 65 s on 32 vCPUs (AMD EPYC).", "r²SCAN+SOC single point with band energies (72 atoms, 12 k-points, with a search for the band edges over many further k-points): 13 min on 16 vCPUs (AMD EPYC).", "Together these used 4.0 vCPU-hours.", "Of these, the runs added for a study of the band edges with spin–orbit coupling (methods run: r²SCAN+SOC) used 3.4 vCPU-hours.", "A calculation may also rest on runs that weren't added for it."]}}